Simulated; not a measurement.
{"formula": "Ag2AuZn7", "space_group": "Cm", "property": "optical response and colour of a metal", "method": {"name": "r²SCAN", "program": "dft", "known_error": "In our tests on 21 metals, its reflectance near 633 nm missed the measured one by 4 percentage points in the median, but by 19 to 28 in copper, TiN and AuAl₂, and in an earlier test by 38 in VN."}, "notes": ["The spectrum is that of independent particles, without local fields or spin–orbit coupling. The free electrons' damping isn't calculated, but taken as 0.1 eV. The transitions between bands are smeared by 0.1 eV, and their lifetimes, which would smooth peaks and dips, are left out.", "A reflectance is a flat surface's at normal incidence, and the colour is that of its mirror reflection in daylight. They and ε are means over polarisations. The film is free-standing and has that mean ε, and the sunlight is AM1.5G. The sphere is far smaller than the wavelength, and a value for a range is a mean over photon energy.", "r²SCAN puts the filled d bands of Ag too high, so any transitions from them begin too low, in a true metal by some tenths of an eV.", "The lowest plasmon is taken as the first energy at which ε₁ rises through zero with an ε₂ under 2, or under 5 if that zero is sharp. The strongest peak of energy loss can lie far higher. Over 8 eV ε₁ often grazes zero, so the plasmon can be many eV wide, and another zero could have counted. Its energy hasn't been tested against measurement."], "values": {"unscreened_plasma_energy_of_free_electrons_eV": 7.24, "least_unscreened_plasma_energy_over_polarisations_eV": 6.88, "polarisation_of_plasmon_and_onset": "in the direction in which the crystal conducts best", "lowest_plasmon_eV": 10.42, "interband_onset_eV": null, "reflectance_percent": {"450 nm": 70, "550 nm": 71, "633 nm": 72, "650 nm": 73}, "permittivity_at_633_nm": {"ε1": -16, "ε2": 21}, "interband_ε2": {"0.5 eV": 93, "0.75 eV": 59, "1 eV": 39, "1.25 eV": 25, "1.5 eV": 28, "2 eV": 20, "3 eV": 11, "5 eV": 2.9}, "plasmonic_quality_−ε1/ε2_at_633_nm": 0.77, "colour_CIELAB": {"L*": 88, "a*": 0, "b*": 1, "C*": 1}, "sunlight_absorbed_by_an_opaque_piece_percent": 23, "daylight_through_a_10_nm_film_percent": 19, "width_of_hyperbolic_range_eV": 0.0, "absorption_of_a_small_sphere_in_water_um2_per_um3": {"400 to 700 nm": 12, "700 to 1350 nm": 2.6}, "mean_interband_ε2_from_800_to_2500_nm": 44}, "structure": {"cell": {"a": 8.337, "b": 4.246, "c": 9.528, "beta": 110.99}, "sites": [["Ag", "2a", 0, 0, 0], ["Ag", "2a", 0.0245, 0, 0.318], ["Au", "2a", 0.0325, 0, 0.6374], ["Zn", "2a", 0.2779, 0, 0.9262], ["Zn", "2a", 0.3173, 0, 0.5467], ["Zn", "2a", 0.3228, 0, 0.2531], ["Zn", "2a", 0.5221, 0, 0.8211], ["Zn", "2a", 0.7245, 0, 0.0888], ["Zn", "2a", 0.7258, 0, 0.3749], ["Zn", "2a", 0.7479, 0, 0.6965]], "relaxed_in": "r²SCAN", "starting_structure": "a calculated one from the Alexandria database"}, "ground_state": {"method": "r²SCAN", "program": "dft", "energy_above_hull_meV_per_atom": 68, "magnetic_order": "none"}, "notes_on_the_results": {"notes": ["The free electrons' plasma energy is 7.24 eV (7.7 along b, 7.1 at 20° from c and 6.9 at 41° from a). The plasmon is given for light polarised in the direction in which the crystal conducts best. With the transitions between bands, the lowest plasmon lies at 10.42 eV, where that polarisation's ε₁ rises through zero and ε₂, with the free electrons' part, is 1.5.", "For light polarised in the direction in which the crystal conducts best, the ε₂ of the transitions between bands is already over 1 at 0.3 eV, the lowest energy that is looked at, so no onset is given. A clear window, in which it stays under 1 just above the plasmon, is looked for only where the plasmon lies under 5 eV.", "At 633 nm, depending on the polarisation, the reflectance runs from 71 to 73%, a contrast of 3 points by the unrounded values.", "The absorption of a small sphere of it in water has no strong, clear peak between 0.5 and 5 eV, but rises to 182 μm² per μm³ by 5 eV. The sphere's plasmon needs ε₁ near −3.5 and a small ε₂."]}, "run_times": {"this_property": ["r²SCAN single point with independent-particle optics (10 atoms, 400 k-points, 200-point k-mesh for the optics, 121 bands, k·p interpolation between the k-points): 52 s on 16 vCPUs (AMD EPYC)."]}}